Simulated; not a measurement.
{"formula": "In2VO5", "space_group": "Cmcm", "property": "band gap", "method": {"name": "HSE06, without phonons or spin–orbit coupling", "program": "dft", "known_error": "In our tests on seven magnetic oxides of Ti or V, HSE06's gap was 0.9 to 2.2 eV wider than the measured one."}, "notes": ["Whether the gap is direct is judged in the zone of the magnetic cell, which is twice as large as the crystal's primitive cell and folds its bands.", "Excitations within a partly filled d shell can absorb light far below this gap.", "HSE06 with spin–orbit coupling isn't set up here for magnets.", "Spin–orbit coupling, which is left out, may change this gap.", "The remaining notes are on the crystal's structure and ground state.", "r²SCAN+U can choose the wrong magnetic order, or give one to a crystal that really has none.", "A U can give moments to a compound with one d electron that really has none, as it does the metal SrVO₃, and VO₂, whose ions really pair."], "values": {"band_gap_eV": 2.74, "gap_type": "indirect", "least_direct_gap_eV": 2.78, "band_gap_with_spin_orbit_eV": null, "sizes_of_the_largest_moments_within_atomic_spheres_μB": {"V": 0.79}}, "structure": {"cell": {"a": 3.791, "b": 10.731, "c": 10.344}, "sites": [["In", "8f", 0, 0.1393, 0.0665], ["V", "4c", 0, 0.8334, 0.25], ["O", "4c", 0, 0.2854, 0.25], ["O", "8f", 0, 0.0492, 0.6211], ["O", "8f", 0, 0.2926, 0.5933]], "relaxed_in": "r²SCAN+U (U = 1 eV on V)", "starting_structure": "a calculated one from the Alexandria database"}, "ground_state": {"method": "r²SCAN+U", "program": "dft", "energy_above_hull_meV_per_atom": 92, "band_gap_eV": 1.14, "magnetic_order": "antiferromagnetic"}, "notes_on_the_results": {"notes": ["The remaining notes are on the crystal's structure and ground state.", "Another structure of this formula, one from the Materials Project in space group Pna2_1, lies 92 meV per atom below the crystal."]}, "run_times": {"this_property": ["HSE06 single point with band energies (32 atoms, 24 k-points, bands at 6 k-points, spin-polarised): 2.2 min on 16 vCPUs (AMD EPYC)."]}}